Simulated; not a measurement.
{"formula": "ZnPtF6", "space_group": "R-3", "property": "surface energy and band edges", "of": {"face": "(1 1 -2 6)", "termination": "2 F (out of 3 F), with F (out of 3 F) at 1.13 Å and ZnPt at 1.37 Å beneath it as cut"}, "method": {"name": "r²SCAN on a slab, with HSE06 for the band edges that are marked so", "program": "dft", "known_error": "In our tests on ten faces, ionisation energies were on average 0.4 eV off in HSE06 and 0.8 in r²SCAN, and up to 1.1 and 1.7 too low (MgO), and seven faces' affinities 0.3 and 0.4 eV off on average, and up to 0.9 and 1.2; the surface energy is untested."}, "notes": ["The band edges are the crystal's own, and leave out the face's states in the gap.", "The cut isn't flat, but goes round some atoms.", "The cut breaks 10.3 Zn–F (2.02 Å) bonds per nm², for the two new faces together.", "The slab is bare and stoichiometric. A learned potential (PET-OMat) chose its cut and starting positions, from which r²SCAN relaxed it, with its middle held. A reconstruction may have been missed.", "The remaining notes are on the crystal's structure and ground state.", "In our tests on compounds of Rh, Ir, Pd, Pt or Au with oxygen or a halogen, the gap in r²SCAN was typically 30 to 50% narrower than HSE06's, which may itself be too wide.", "With spin–orbit coupling a gap in r²SCAN is usually too narrow, so it needn't be nearer the real one than the gap without."], "structure": {"cell": {"a": 4.97, "c": 13.79}, "sites": [["Zn", "3a", 0, 0, 0], ["Pt", "3b", 0, 0, 0.5], ["F", "18f", 0.0084, 0.3555, 0.2489]], "relaxed_in": "r²SCAN", "starting_structure": "a measured one from the Crystallography Open Database", "slab": {"atoms": 80, "thickness_A": 16.9, "surface_cell": {"a": 7.35, "b": 8.61, "gamma": 113.0}}}, "values": {"surface_energy_J_per_m2": 0.65, "ionisation_energy_eV": 9.31, "electron_affinity_eV": 6.61, "ionisation_energy_hse06_eV": 10.56, "electron_affinity_hse06_eV": 6.2, "gap_at_face_eV": 1.72, "filled_surface_states_above_valence_top_eV": 0.98, "tensile_surface_stress_averaged_over_directions_N_per_m": 0.5, "outer_atoms_move_out_from_slab_middle_A": {"F": {"least": -0.05, "greatest": 0.16}}}, "ground_state": {"method": "r²SCAN", "program": "dft", "energy_above_hull_meV_per_atom": 0, "magnetic_order": "none"}, "notes_on_the_results": {"notes": ["The values leave out spin–orbit coupling, which takes the crystal's gap from 2.71 to 2.60 eV, and can move both band edges."]}, "run_times": {"this_property": ["The learned potential PET-OMat, first guess at the structure, which DFT may not use (8 atoms): 11 s on 4 vCPUs (AMD EPYC).", "The learned potential PET-OMat, screening and relaxations of candidate slabs, 3 runs (at most 128 atoms): from 80 s (1 face) to 5.5 min (14 faces) on 16 vCPUs (Intel Xeon), summing to 8.6 min.", "r²SCAN relaxation in a fixed cell, 6 runs (cell with vacuum): from 12 s (24 atoms, 12 k-points, 6 steps) to 45 s (80 atoms, 8 k-points, 5 steps) on 16 vCPUs (AMD EPYC), summing to 2.8 min.", "r²SCAN single point, 8 runs (cell with vacuum): from 9 s (24 atoms, 20 k-points) to 45 s (80 atoms, 15 k-points) on 16 vCPUs (AMD EPYC), summing to 2.9 min.", "r²SCAN single point, 4 runs: from 9 s (8 atoms, 140 k-points) to 17 s (16 atoms, 90 k-points) on 4 vCPUs (AMD EPYC), summing to 52 s.", "r²SCAN single point with band energies, 3 runs (cell with vacuum): from 47 s (40 atoms, 20 k-points, bands at 38 k-points) to 75 s (80 atoms, 15 k-points, bands at 29 k-points) on 16 vCPUs (AMD EPYC), summing to 3.0 min.", "r²SCAN single point with band energies, 2 runs (8 atoms, bands at 1 k-point): 5 s (81 k-points) and 6 s (98 k-points) on 4 vCPUs (AMD EPYC).", "HSE06 single point with band energies (8 atoms, 98 k-points, bands at 1 k-point): 11 s on 16 vCPUs (AMD EPYC).", "HSE06 single point, 3 runs (cell with vacuum): from 2.6 min (24 atoms, 9 k-points) to 20 min (56 atoms, 4 k-points) on 16 vCPUs (AMD EPYC), summing to 34 min.", "Together these used 14 vCPU-hours.", "These runs were for 3 cuts of its faces together."]}}